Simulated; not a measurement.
{"subject": "Segregation of Cu in place of Si to the coincidence interface of tetragonal WSi2(110) with N-terminated TiN(111)", "series": ["Guests in place of Si at the coincidence interface of tetragonal WSi2(110) with N-terminated TiN(111), in which the guest changes", "Cu in place of Si at the interfaces of WSi2 (C11b), in which the other material or the faces that meet changes"], "method": "Plane-wave PAW r²SCAN, at a cutoff of 510 eV, with no spin–orbit coupling, zero-point energy or entropy. The periodic cell has 141 sites and one guest for every 0.71 nm² of the interface, 9.0 Å from its images. Its size is fixed, and its second interface, whose atoms are held, is 14.3 Å away across the WSi2. The learned potential PET-MAD proposed forms at the interface from 72 starts. r²SCAN relaxed 10 of those forms, mostly the likeliest to be lowest. The perfect crystal, in a cell of 81 sites, was searched likewise. Throughout, the perfect crystal included, the guest replaces one Si atom. It may prefer another sort of site, which isn't compared here. A guest beside a vacancy wasn't tried, and a large one may lie lower there. Nor was it tried on the sites of the TiN or inside that, where it may lie lower. Relaxations ran to 0.015 eV/Å, looser than the program's default, on 6 k-points with a Gaussian smearing of 0.25 eV. Each energy is a single point on 35 k-points, at a smearing of 0.15 eV, with a search for lower electronic states, extrapolated to no smearing. In those the program solves a few k-points and interpolates to the rest, which isn't its default, and the search's trials take a coarser mesh. The other cells' meshes are about as dense. The other methods are such single points on r²SCAN's lowest structures, scaled to their own volume of WSi2: PBEsol (480 eV, lengths × 0.9988) and RPBE (480 eV, lengths × 1.011). Neighbours are an element's atoms up to 1.25 times as far as its nearest. A segregation energy is a form's energy less that of the guest's lowest form in the perfect crystal, so a negative one means that the interface binds it. The perfect crystal's lowest form was also relaxed in r²SCAN in a cell of 432 sites. That changes its lowest energy by -0.34 eV in r²SCAN, -0.28 eV in PBEsol and -0.27 eV in RPBE, and the segregation energies count from there. Whether the guest would dissolve or precipitate isn't tested.", "known_errors": "In our tests on 6 cases at interfaces, twice the area moved the lowest segregation energy by 0.04 eV on average (8% of the mean size, and at most 0.11 eV), and the change in the work of separation by 0.07 eV on average (8% of the mean size, and at most 0.18 eV). Harder searches on other potentials found a form over 0.05 eV lower, in the bulk or at the interface, in none of 20 random cases, and on the faces in 4 of 20. None of those tests had a compound wire or SiO2. In MoSi2 and WSi2 a defect's energy can converge slowly with the cell's size. So a weak binding's sign may differ at a lower coverage. ", "lab_check": "Too few measurements could be compared to pass or fail our segregation energies at interfaces. Against the only one, a loosely measured enthalpy at Al's interface with Al₂O₃, r²SCAN bound the guest too weakly, by 57% of the measured size.", "clean_interface": {"method": "r²SCAN", "surface_cells_of_wire_and_partner": [4, 9], "angle_between_their_shortest_lattice_vectors_deg": 0.2, "wire_strain_percent": 0, "partner_principal_strains_percent": [1.2, 0.4], "wire_thickness_A": 14.3, "partner_thickness_A": 9.5, "wire_atoms_in_a_full_layer": 12, "wire_atoms_added_at_the_interface": 6, "wires_outer_layers": [{"atoms": 6, "spacing_from_the_partners_first_layer_A": 1.13}, {"atoms": 12, "spacing_from_the_partners_first_layer_A": 3.4}], "pairs_across_the_interface": {"Si-N": {"shortest_A": 1.7, "within_2.18_A": {"pairs_per_nm2": 12.7, "mean_A": 1.81}}, "Si-Ti": {"shortest_A": 2.63, "within_3.25_A": {"pairs_per_nm2": 14.1, "mean_A": 2.88}}, "W-N": {"shortest_A": 2.03, "within_2.8_A": {"pairs_per_nm2": 8.5, "mean_A": 2.15}}, "W-Ti": {"shortest_A": 2.76, "within_3.86_A": {"pairs_per_nm2": 8.5, "mean_A": 2.94}}}, "work_of_separation_J_m2": 3.21, "parted_face": "The faces keep the interface's own arrangement or number of atoms, so they aren't both perfect.", "work_of_adhesion_against_a_perfect_face_J_m2": 2.51, "work_of_parting_one_layer_within_the_wire_J_m2": 4.5, "found_by": "learned potentials' searches over translations and the number of the wire's formula units, with the lowest forms relaxed in r²SCAN. The orientation and termination were chosen, and the interface was kept sharp."}, "in_the_perfect_crystal": [{"form": "in place of Si", "r²SCAN": {"site_without_the_guest": {"neighbours": "9 Si at a mean 2.88 Å and 5 W at a mean 2.61 Å", "Voronoi_volume_A3": 13.4}, "guest_to_neighbours_A": {"Si": [2.51, 2.52, 2.52, 2.52, 2.52], "W": [2.65, 2.7, 2.7, 2.7, 2.7]}, "guest_Voronoi_volume_A3": 13.1, "largest_move_of_the_host_A": 0.1, "guest_Bader_charge_e": -0.18}}], "at_the_interface": [{"form": "in place of Si, 2.1 Å from the plane", "such_places_per_nm2": 1.41, "r²SCAN": {"site_without_the_guest": {"neighbours": "5 Si at a mean 2.68 Å and 4 W at a mean 2.62 Å", "Voronoi_volume_A3": 16.0}, "guest_off_that_site_A": 0.31, "guest_to_neighbours_A": {"Si": [2.41, 2.55, 2.64, 2.68, 2.8], "W": [2.69, 2.73, 2.75, 2.89]}, "guest_Voronoi_volume_A3": 16.2, "largest_move_of_the_host_A": 0.13, "guest_Bader_charge_e": 0.01, "segregation_energy_eV": -0.06}}, {"form": "in place of Si, 2.1 Å from the plane", "such_places_per_nm2": 1.41, "r²SCAN": {"site_without_the_guest": {"neighbours": "5 Si at a mean 2.69 Å and 4 W at a mean 2.60 Å", "Voronoi_volume_A3": 15.6}, "guest_off_that_site_A": 0.32, "guest_to_neighbours_A": {"Si": [2.42, 2.54, 2.55, 2.78, 2.83, 2.97], "W": [2.69, 2.7, 2.79, 2.9]}, "guest_Voronoi_volume_A3": 15.7, "largest_move_of_the_host_A": 0.15, "guest_Bader_charge_e": 0.0, "segregation_energy_eV": 0.0}}, {"form": "off its site, 0.3 Å from the plane, with one Si site left empty 2.0 Å away", "such_places_per_nm2": 1.41, "r²SCAN": {"site_without_the_guest": {"neighbours": "2 N at a mean 1.77 Å", "Voronoi_volume_A3": 13.5}, "guest_off_that_site_A": 2.02, "guest_to_neighbours_A": {"N": [1.86], "Si": [2.29, 2.3, 2.6]}, "guest_Voronoi_volume_A3": 15.6, "largest_move_of_the_host_A": 0.24, "guest_Bader_charge_e": 0.08, "segregation_energy_eV": 0.02}}, {"form": "off its site, on the plane, with one Si site left empty 1.7 Å away", "such_places_per_nm2": 1.41, "r²SCAN": {"site_without_the_guest": {"neighbours": "1 N at a mean 1.70 Å", "Voronoi_volume_A3": 16.1}, "guest_off_that_site_A": 1.66, "guest_to_neighbours_A": {"N": [2.01, 2.16], "Si": [2.48, 2.52, 3.06], "W": [2.56], "Ti": [2.62]}, "guest_Voronoi_volume_A3": 14.6, "largest_move_of_the_host_A": 0.18, "guest_Bader_charge_e": 0.33, "segregation_energy_eV": 0.06}}, {"form": "in place of Si, 2.1 Å from the plane", "such_places_per_nm2": 1.41, "r²SCAN": {"site_without_the_guest": {"neighbours": "4 W at a mean 2.59 Å, 9 Si at a mean 2.92 Å and 1 N at a mean 3.20 Å", "Voronoi_volume_A3": 14.8}, "guest_off_that_site_A": 0.33, "guest_to_neighbours_A": {"Si": [2.53, 2.53, 2.57, 2.82, 2.89, 2.89, 2.95], "W": [2.71, 2.71, 2.71, 2.92], "N": [2.89]}, "guest_Voronoi_volume_A3": 14.9, "largest_move_of_the_host_A": 0.12, "guest_Bader_charge_e": 0.07, "segregation_energy_eV": 0.08}}, {"form": "in place of Si, 2.0 Å from the plane (the roomiest site)", "such_places_per_nm2": 1.41, "r²SCAN": {"site_without_the_guest": {"neighbours": "4 Si at a mean 2.58 Å and 4 W at a mean 2.62 Å", "Voronoi_volume_A3": 16.8}, "guest_to_neighbours_A": {"Si": [2.45, 2.46, 2.49, 2.71], "W": [2.65, 2.72, 2.75, 2.85]}, "guest_Voronoi_volume_A3": 17.0, "largest_move_of_the_host_A": 0.12, "guest_Bader_charge_e": 0.0, "segregation_energy_eV": 0.08}}, {"form": "in place of Si, 0.3 Å from the plane, towards the TiN (the tightest site)", "such_places_per_nm2": 1.41, "r²SCAN": {"site_without_the_guest": {"neighbours": "3 N at a mean 1.84 Å and 3 W at a mean 2.76 Å", "Voronoi_volume_A3": 11.8}, "guest_off_that_site_A": 0.55, "guest_to_neighbours_A": {"N": [2.01, 2.07], "W": [2.51, 2.8], "Si": [2.69, 2.73, 2.76, 3.3], "Ti": [2.74, 3.16, 3.23]}, "guest_Voronoi_volume_A3": 13.5, "largest_move_of_the_host_A": 0.48, "guest_Bader_charge_e": 0.34, "segregation_energy_eV": 0.4}}], "lowest_form": {"segregation_energy_eV": {"r²SCAN": -0.06, "PBEsol": -0.01, "RPBE": -0.06}, "agreement": "In r²SCAN and RPBE the interface binds the guest. In PBEsol the value is within 0.05 eV of zero. They span 0.05 eV, or 83% of the largest."}, "cohesion": {"method": "The cell is parted between its two materials by 13 Å of vacuum, with a dipole correction, and relaxed. The change in the work of separation is the guest's energy on the faces less that in its lowest form at the interface (Rice and Wang's measure), so a positive one strengthens it and a negative one embrittles it. This is ideal brittle parting, with no plasticity, and it matters only as far as the guest gathers there. r²SCAN relaxed 3 of the potential's forms on the faces. The two materials stay joined at the cell's second interface.", "lab_check": "This sort missed its lab check, of the sign of a guest's effect on adhesion. With the guest in the lowest form that counted on either face, r²SCAN (in some cases r²SCAN+rVV10) had the right sign in 12 of 13 cases where it lowers a measured adhesion, and in 6 of 11 where it raises one (3 of 11 before we found values on oxides' faces unsound, and stopped counting them). With the guest kept on the wire's face those were 9 of 13 and 9 of 11. Most of the measurements are loose, and a bare face can be far more reactive than a real one.", "doubts": ["Some of these results are doubtful; see the notes after them."], "with_the_guest_on_the_face_of_the_wire": {"form": "in place of Si, 2.2 Å beneath the outermost plane of the face of WSi2", "r²SCAN": {"site_without_the_guest": {"neighbours": "7 Si at a mean 2.63 Å and 4 W at a mean 2.62 Å", "Voronoi_volume_A3": 13.3}, "guest_off_that_site_A": 0.38, "guest_to_neighbours_A": {"Si": [2.41, 2.43, 2.49, 2.5, 2.74, 2.8, 2.91], "W": [2.66, 2.68, 2.84, 2.84]}, "guest_Voronoi_volume_A3": 13.8, "largest_move_of_the_host_A": 0.4, "guest_Bader_charge_e": -0.12, "change_in_work_function_eV": 0.15, "segregation_energy_eV": -0.24}, "change_in_work_of_separation_eV_per_guest": {"r²SCAN": -0.18, "PBEsol": -0.14, "RPBE": -0.1}, "at_this_coverage": {"r²SCAN": {"J_m2": -0.04, "percent_of_the_clean_work": -1.3}}, "agreement": "The methods agree on the sign. In r²SCAN, PBEsol and RPBE it lowers the work of this parting, which may not be the easiest. They span 0.08 eV, or 44% of the largest."}, "with_the_guest_on_the_face_of_the_other_material": "No form there counted, so there's no value, though that parting may be the easier one.", "notes_on_the_results": {"doubts": ["So its faces are metastable, and the value of a guest that disturbs them is unsure by up to about 0.8 eV."]}}, "structure": {"about": "The lowest form at the interface, relaxed in r²SCAN, in Å, from the guest outwards. The interface is normal to z.", "cell": [[9.029, 0.0, 0.0], [4.46, 7.851, 0.0], [0.211, 0.855, 23.809]], "atoms": "Cu 0.00 0.00 0.00; Si 2.02 1.28 -0.32; Si -2.23 1.18 -0.32; Si -0.03 -2.63 -0.31; Si -0.87 1.95 1.62; W -0.11 2.64 -0.50; W 2.28 -1.46 -0.31; W -2.32 -1.46 -0.26; Si -1.15 -0.73 -2.44; W 1.10 0.57 -2.60; Si 1.95 -1.85 2.03; Si -1.18 1.87 -2.58; N 1.42 -0.47 3.07; Si 1.09 -2.03 -2.53; Si -1.88 -2.12 2.13; N -1.74 -0.56 3.10; W 3.07 0.49 1.86; W -3.17 0.60 1.96; N -0.23 2.23 3.19; N -0.42 -3.06 2.86; Si 3.35 -0.74 -2.54; Si 1.07 3.21 -2.62; W -3.45 0.57 -2.55; W -1.15 -3.36 -2.57; Si 2.16 3.83 -0.27; Ti -0.20 -1.19 4.31; Ti 1.32 1.33 4.10; Si -4.52 -0.18 -0.19; Si 3.33 1.88 -2.51; Si -3.41 -2.04 -2.52; Ti -1.78 1.35 4.20; N 2.89 2.26 3.06; Si -0.04 -0.08 -4.83; W 4.41 2.52 -0.24; N 2.72 -2.89 3.18; N -3.11 -2.91 3.17; Si -4.55 -2.73 -0.28; Ti 2.90 -1.20 4.41; Si 2.19 1.21 -4.82; N -0.21 0.51 5.44; W -0.07 2.53 -4.85; Si -2.33 1.21 -4.82; W 2.21 -1.40 -4.84; W -2.29 -1.39 -4.83; Si -0.04 -2.70 -4.82; Ti -3.28 -1.20 4.32; N -4.68 -0.37 3.15; Si 4.22 3.12 2.13; Ti -0.20 4.07 4.12; N 1.29 -2.11 5.50; N -1.69 -2.11 5.52; N 2.77 0.54 5.52; Ti 4.31 1.36 4.40; N 1.24 3.11 5.45; N -3.18 0.52 5.54; Ti 2.71 3.96 4.36; N -1.75 3.14 5.45; Si 4.47 -0.09 -4.82; Si 2.23 -4.02 -4.82; Si -2.26 -4.00 -4.84; Ti 1.30 -0.36 6.71; N 5.62 2.39 3.10; Si 5.56 3.17 -2.52; Ti -1.72 -0.37 6.74; Ti -0.21 2.25 6.64; W 4.45 2.53 -4.84; W -5.68 -3.33 -2.61; Si -4.55 -2.71 -4.83; W 1.07 0.56 -7.12; Si -1.17 -0.75 -7.08; Ti -0.17 -2.98 6.75; Si -1.18 1.87 -7.12; Si 1.10 -2.05 -7.12; N -4.68 -2.15 5.53; Ti 2.75 2.26 6.70; N 4.28 3.15 5.54; Si 6.70 3.86 -0.31; Ti -3.26 2.26 6.74; Si 1.05 3.16 -7.12; Si 3.32 -0.75 -7.11; W -3.44 0.55 -7.09; W -1.16 -3.36 -7.09; Ti -3.20 -2.96 6.73; N -0.20 -1.22 7.94; Si 3.32 1.86 -7.10; Si -3.41 -2.05 -7.08; N 1.26 1.39 7.92; Ti -4.69 -0.36 6.75; N -1.71 1.39 7.93; Ti 5.84 3.97 4.32; N 2.81 -1.22 7.94; N -3.20 -1.23 7.98; N -0.24 3.98 7.91; N 4.29 1.39 7.94; Ti -0.20 0.52 9.18; N 2.76 4.00 7.93; Si -0.03 -0.09 -9.45; Ti 1.31 -2.12 9.16; Si 5.55 3.16 -7.09; Ti 2.79 0.52 9.13; Ti -6.22 -2.96 6.73; Ti -1.68 -2.11 9.26; W -5.67 -3.37 -7.09; W -2.29 -1.40 -9.32; W -0.07 2.51 -9.39; Si -2.31 1.20 -9.37; W 2.20 -1.41 -9.39; Si -0.04 -2.71 -9.37; Ti 1.27 3.12 9.16; Si 2.17 1.19 -9.51; Ti -1.76 3.15 9.15; Ti -3.22 0.54 9.30; Si 4.44 -0.08 -9.37; N -1.62 -0.30 10.27; Si 2.24 -4.02 -9.33; Si -2.27 -4.05 -9.38; N 1.31 -0.33 10.38; Ti -4.73 -2.11 9.22; W 4.43 2.51 -9.31; Ti 4.31 3.16 9.17; N -0.21 2.28 10.38; N 5.79 4.00 7.97; N -0.20 -2.94 10.24; Si -4.57 -2.73 -9.30; N 2.77 2.26 10.32; N -3.22 2.24 10.23; N 4.19 -0.30 10.21; N -3.21 -3.10 10.21; Si -1.29 -0.83 -11.81; Si -1.17 1.83 -11.78; Si 1.09 -2.03 -11.78; W 1.30 1.42 11.87; W -3.44 0.63 -11.53; Si -3.45 -2.08 -11.38; W -1.09 -3.42 -11.54; N -6.17 -2.95 10.24; Si 1.07 3.35 -11.86; Si 3.52 -0.84 -11.87; Si 3.28 1.83 -11.83; Si 5.57 3.17 -11.42; W -5.73 -3.41 -11.57"}, "run_times": ["relaxations with the learned potential PET-MAD, which propose the guest's sites, 3 runs (81 to 141 atoms): 65 to 488 s each on 16 vCPUs (AMD EPYC).", "r²SCAN relaxation, 22 runs (81 to 141 atoms): 66 to 2,907 s each on 8 vCPUs (AMD EPYC, AMD EPYC 9755, Intel Xeon).", "r²SCAN single point, with a search for lower electronic states, in the DFT code, 4 runs (81 atoms): 256 to 464 s each on 8 vCPUs (AMD EPYC, AMD EPYC 9755).", "PBEsol stresses of the perfect crystal, for its lattice, in the DFT code (3 atoms): 22 s on 16 vCPUs (AMD EPYC).", "PBEsol single point, with a search for lower electronic states, in the DFT code, 4 runs (81 atoms): 102 to 365 s each on 8 vCPUs (AMD EPYC, Intel Xeon).", "RPBE stresses of the perfect crystal, for its lattice, in the DFT code (3 atoms): 25 s on 16 vCPUs (AMD EPYC).", "RPBE single point, with a search for lower electronic states, in the DFT code, 4 runs (81 atoms): 131 to 335 s each on 8 vCPUs (AMD EPYC, Intel Xeon Platinum 8259CL).", "r²SCAN single point, with a search for lower electronic states, in the DFT code, 8 runs (141 atoms): 410 to 874 s each on 16 vCPUs (AMD EPYC, Intel Xeon).", "PBEsol single point, with a search for lower electronic states, in the DFT code (141 atoms): 1,302 s on 16 vCPUs (Intel Xeon).", "PBEsol single point, with a search for lower electronic states, in the DFT code, 2 runs (141 atoms): 27 to 34 s each on one H200.", "RPBE single point, with a search for lower electronic states, in the DFT code (141 atoms): 835 s on 16 vCPUs (Intel Xeon).", "RPBE single point, with a search for lower electronic states, in the DFT code, 2 runs (141 atoms): 31 to 38 s each on one H200.", "r²SCAN single point, with a search for lower electronic states, in the DFT code (141 atoms): 55 s on one H200.", "r²SCAN single point, with a search for lower electronic states, in the DFT code, 4 runs (141 to 432 atoms): 49 to 64 s each on one H100.", "PBEsol single point, with a search for lower electronic states, in the DFT code, 3 runs (141 to 432 atoms): 25 to 33 s each on one H100.", "RPBE single point, with a search for lower electronic states, in the DFT code, 3 runs (141 to 432 atoms): 29 to 37 s each on one H100.", "r²SCAN relaxation (432 atoms): 16 s on one H100."]}